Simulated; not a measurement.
{"material": "amorphous SiO₂/largely crystalline HfO₂ with an oxide layer of 75% Dy and 25% Nb", "family": "dipole layers between amorphous silica and largely crystalline hafnia", "design": {"dopant": "Dy", "codopant": "Nb", "share": 25}, "added_cations_1e14_per_cm2": {"Dy": 5.44, "Nb": 1.81}, "method": "Learned potentials made this structure. NEP89 quenched the two films, and PET-MAD relaxed them, and then, with every mass set to 25 u, melted the middle of the stack at 5000 K, held it at 3200 K for 4.5 ps, cooled it to 1400 K in 9 ps and then to 100 K, and relaxed it. r²SCAN in our DFT code at 500 eV (PAW, Γ point, dipole correction) then relaxed it for up to 12 steps, towards 0.12 eV/Å. Atoms tagged 0 stayed where the potentials put them, and those tagged 2 moved as one body. The undoped stacks' and crystalline oxides' values were calculated beforehand in our DFT code, with the same PAW files. A threshold shift is the vacuum step of a blank, which is the same stack with a layer of HfO₂, less this stack's. The learned potential is poor for open 4f shells, so it melted Y in place of Dy, and only the DFT relaxation tells the two apart. There Dy is trivalent, with its 4f electrons held in the core, so their levels are left out of the gap.", "check_against_measurements": "This method missed its check: for six elements, differences between mean shifts were 0.32 V off, where 0.25 was allowed and predicting no change gives 0.44. That supports a large change's direction, and not its size. The other quantities are unchecked. Measured with Dy alone, in other stacks: about −0.25 V from a 1 nm cap, of which an unknown share reached the interface (Van Elshocht et al., Journal of Vacuum Science and Technology B 27, 209, 2009). No measured shift was compared for Nb.", "limits": "There is no silicon channel, gate metal or fixed charge, and the layer was put at the interface by hand. The potentials have no explicit long-range electrostatics. PET-MAD's energies favour large dipoles more than r²SCAN's do, so it probably exaggerates differences between layers. The slab's free faces can set its gap. The melt's height is fixed by an assumed volume for each oxide, which the added thickness mostly repeats.", "note": "This is one small glass. Its step scatters from glass to glass by 0.6 to 1.2 V, depending on the layer, so only the mean of many is a prediction. A state's shares are as our DFT code divides it among the atoms, and another division would give other shares.", "caution": "Some of these results are doubtful; see the notes after them.", "zero_of_the_shifts": "The blank only adds HfO₂ to HfO₂, which should shift nothing, yet its vacuum step lies 0.26 ± 0.05 V from that of the stack with no layer, for an unknown cause. So the zero of these shifts is unsure by about that much, and those from the blank were mostly more negative than the measured ones.", "threshold_shift_of_all_cells_V": {"mean": -0.32, "standard_error": 0.066, "cells": 128, "mean_from_the_stack_with_no_layer": -0.056}, "r2SCAN": {"vacuum_step_hafnia_less_silica_eV": -1.766, "slab_gap_eV": 3.888, "highest_filled_state_shares": {"O": 0.95, "Si": 0.03, "Hf": 0.0, "Dy": 0.01, "Nb": 0.0}, "lowest_empty_state_shares": {"O": 0.43, "Si": 0.0, "Hf": 0.5, "Dy": 0.03, "Nb": 0.03}, "threshold_shift_V": 0.401, "largest_force_left_eV_per_angstrom": 0.928, "dopants": {"Dy": {"effective_coordination_number": 5.39, "oxygen_bond_angstrom": 2.292, "share_of_its_oxygens_on_Si": 0.63, "share_of_its_oxygens_on_Hf": 0.33}, "Nb": {"effective_coordination_number": 3.98, "oxygen_bond_angstrom": 1.867, "share_of_its_oxygens_on_Si": 0.33, "share_of_its_oxygens_on_Hf": 0.33}}, "Si_O_Si_bridges": 40, "oxygens_on_one_Si": 16, "O_O_bonds": 0}, "structure_from_the_learned_potentials": {"cell_angstrom": [10.5, 10.5, 30.0], "elements": "O O O O O Si Si O Si Si Si Si O O O O O O Si O O O Si O Si Si O Si Si O O O O O O Si O O O O Si O O O O Si Si Si O O O Si Si Si O O O O O O O Si O O O Si O O Si Si O O Hf O O O Hf Hf O O O O Hf O O Hf O O Hf O Hf O O O Hf O O O O O Hf Hf O O O O O O O Hf O O O O O O O Hf Hf Hf Hf O O O O O Hf O O Hf Hf O O Hf Hf O O Hf Hf O Hf Hf O O O Dy O Dy Dy O O O Dy O O O O O Nb O O Dy O Dy Nb O", "tags": "0001110111010010110000111011001110100011000101001010110000100111100011111221121121211121112222111222211222222112111211222111222222121121121112211111111111111111111111", "positions_angstrom": [[0.65, 7.372, 8.943], [7.923, 1.244, 9.172], [8.606, 9.774, 6.159], [2.942, 2.75, 13.5], [0.054, 9.828, 10.7], [8.1, 6.382, 10.233], [7.054, 9.508, 6.602], [7.292, 7.839, 13.617], [8.489, 2.707, 9.532], [4.068, 6.838, 12.74], [3.577, 5.791, 7.534], [0.816, 9.254, 14.177], [9.646, 9.429, 8.467], [1.666, 3.479, 5.607], [9.082, 7.674, 10.469], [0.365, 2.667, 7.705], [0.584, 3.318, 13.203], [1.324, 6.249, 11.209], [6.63, 6.561, 7.337], [2.725, 1.775, 7.229], [2.504, 6.864, 6.935], [7.392, 6.573, 8.782], [4.532, 2.335, 13.65], [9.96, 2.171, 10.222], [8.376, 2.03, 16.032], [6.426, 0.661, 8.909], [5.729, 0.828, 10.35], [6.822, 6.5, 12.925], [10.016, 9.482, 6.899], [9.395, 3.806, 5.834], [8.922, 5.008, 10.511], [6.886, 6.536, 11.308], [10.048, 8.46, 14.865], [0.58, 0.2, 6.716], [7.137, 0.741, 12.577], [1.262, 1.297, 7.718], [8.175, 3.65, 8.147], [7.003, 2.709, 5.908], [7.543, 2.883, 10.95], [3.922, 6.137, 11.256], [0.353, 3.848, 6.558], [1.536, 0.612, 9.147], [5.041, 6.431, 7.626], [5.267, 2.604, 12.232], [3.737, 4.37, 6.788], [1.179, 6.834, 12.73], [5.783, 1.675, 6.217], [3.136, 2.977, 6.223], [6.771, 1.207, 20.77], [4.432, 2.27, 5.49], [0.533, 0.256, 14.739], [7.929, 3.869, 6.561], [2.627, 5.438, 10.585], [0.547, 0.865, 10.434], [6.676, 9.743, 8.175], [6.801, 7.912, 6.432], [5.627, 1.62, 7.852], [6.175, 0.134, 5.776], [2.621, 6.484, 13.449], [0.434, 5.36, 7.175], [0.163, 8.031, 6.482], [10.188, 8.541, 9.698], [1.487, 1.425, 11.633], [4.482, 8.374, 12.768], [0.958, 8.463, 12.742], [0.928, 6.899, 7.388], [2.892, 5.455, 8.966], [7.207, 5.324, 6.45], [6.458, 1.717, 11.543], [1.84, 2.88, 12.281], [2.349, 3.898, 11.117], [10.447, 6.126, 13.541], [10.219, 2.504, 19.118], [1.537, 0.08, 22.497], [10.282, 8.185, 24.507], [5.21, 6.315, 18.916], [6.816, 7.696, 19.295], [3.285, 1.497, 22.98], [5.159, 8.828, 18.846], [10.244, 1.232, 20.837], [6.786, 0.127, 24.452], [3.382, 7.365, 17.116], [10.283, 6.745, 22.984], [3.215, 10.316, 17.069], [5.384, 9.386, 15.728], [8.522, 5.014, 20.422], [5.033, 7.86, 22.693], [8.554, 1.117, 18.844], [1.575, 0.01, 20.418], [4.581, 0.813, 14.178], [5.034, 9.333, 24.082], [8.545, 5.332, 22.498], [3.284, 0.128, 24.453], [8.531, 7.858, 22.696], [3.115, 2.57, 18.866], [1.407, 1.183, 18.828], [8.537, 3.659, 18.854], [6.78, 8.186, 24.51], [5.034, 2.611, 22.69], [6.785, 5.376, 24.452], [5.034, 4.083, 24.081], [1.498, 5.1, 20.365], [6.822, 6.464, 20.901], [10.287, 5.377, 24.457], [3.284, 5.378, 24.455], [3.285, 8.188, 24.508], [8.545, 0.08, 22.498], [1.536, 5.33, 22.498], [10.286, 0.126, 24.455], [10.129, 7.542, 19.076], [10.444, 7.67, 17.105], [8.534, 2.609, 22.695], [3.387, 6.424, 20.85], [10.482, 9.247, 20.137], [10.211, 6.442, 20.85], [1.533, 7.858, 22.697], [8.453, 6.382, 18.915], [3.512, 7.521, 19.111], [3.282, 6.748, 22.982], [6.782, 6.747, 22.984], [1.534, 9.333, 24.083], [3.098, 9.215, 20.195], [6.775, 3.906, 20.637], [9.904, 2.024, 16.757], [5.039, 0.084, 22.497], [10.286, 2.936, 24.504], [8.534, 9.332, 24.082], [6.782, 2.937, 24.506], [1.537, 2.608, 22.693], [1.536, 4.082, 24.082], [8.555, 10.316, 20.325], [3.286, 2.936, 24.507], [6.833, 9.197, 20.661], [5.016, 4.946, 20.388], [6.783, 1.499, 22.982], [10.294, 3.921, 20.638], [0.577, 4.92, 15.915], [8.537, 4.082, 24.082], [5.049, 10.351, 20.257], [3.344, 1.238, 20.704], [6.811, 2.503, 19.104], [10.285, 1.495, 22.981], [5.035, 5.333, 22.496], [3.195, 3.952, 20.463], [3.061, 2.498, 16.818], [9.14, 4.007, 12.461], [7.987, 0.477, 15.748], [1.231, 2.834, 15.515], [6.081, 9.608, 13.598], [7.049, 2.612, 16.89], [2.233, 8.817, 14.854], [7.634, 5.167, 13.404], [9.667, 9.924, 16.495], [1.394, 3.733, 18.715], [5.171, 3.154, 14.889], [1.548, 6.694, 19.076], [5.216, 1.064, 18.648], [8.414, 5.971, 15.951], [10.095, 6.444, 15.567], [5.026, 3.549, 18.802], [5.31, 6.03, 13.49], [4.959, 1.269, 16.377], [8.443, 3.048, 14.762], [6.851, 4.464, 15.317], [3.622, 8.885, 16.095], [8.462, 8.918, 18.666]]}, "structure_after_r2SCAN": {"cell_angstrom": [10.5, 10.5, 30.0], "elements": "O O O O O Si Si O Si Si Si Si O O O O O O Si O O O Si O Si Si O Si Si O O O O O O Si O O O O Si O O O O Si Si Si O O O Si Si Si O O O O O O O Si O O O Si O O Si Si O O Hf O O O Hf Hf O O O O Hf O O Hf O O Hf O Hf O O O Hf O O O O O Hf Hf O O O O O O O Hf O O O O O O O Hf Hf Hf Hf O O O O O Hf O O Hf Hf O O Hf Hf O O Hf Hf O Hf Hf O O O Dy O Dy Dy O O O Dy O O O O O Nb O O Dy O Dy Nb O", "tags": "0001110111010010110000111011001110100011000101001010110000100111100011111221121121211121112222111222211222222112111211222111222222121121121112211111111111111111111111", "positions_angstrom": [[0.65, 7.372, 8.943], [7.923, 1.244, 9.172], [8.606, 9.774, 6.159], [3.099, 2.509, 13.413], [0.078, 9.783, 10.713], [8.171, 6.325, 10.178], [7.054, 9.508, 6.602], [7.539, 7.593, 13.571], [8.524, 2.697, 9.502], [4.28, 6.715, 12.711], [3.577, 5.791, 7.534], [0.968, 9.177, 14.139], [9.646, 9.429, 8.467], [1.666, 3.479, 5.607], [9.084, 7.653, 10.462], [0.365, 2.667, 7.705], [0.748, 3.207, 13.102], [1.477, 6.126, 11.2], [6.63, 6.561, 7.337], [2.725, 1.775, 7.229], [2.504, 6.864, 6.935], [7.392, 6.573, 8.782], [4.693, 2.227, 13.674], [9.999, 2.149, 10.234], [8.424, 1.37, 15.765], [6.426, 0.661, 8.909], [5.748, 0.876, 10.353], [6.99, 6.252, 12.938], [10.016, 9.482, 6.899], [9.395, 3.806, 5.834], [9.078, 4.975, 10.325], [7.023, 6.298, 11.318], [10.334, 8.29, 14.913], [0.58, 0.2, 6.716], [7.291, 0.603, 12.458], [1.262, 1.297, 7.718], [8.175, 3.65, 8.147], [7.003, 2.709, 5.908], [7.635, 2.885, 10.935], [4.081, 6.018, 11.23], [0.353, 3.848, 6.558], [1.536, 0.612, 9.147], [5.041, 6.431, 7.626], [5.499, 2.599, 12.325], [3.737, 4.37, 6.788], [1.374, 6.743, 12.701], [5.783, 1.675, 6.217], [3.136, 2.977, 6.223], [6.781, 0.208, 20.581], [4.432, 2.27, 5.49], [0.614, 0.219, 14.363], [7.929, 3.869, 6.561], [2.779, 5.333, 10.578], [0.572, 0.818, 10.442], [6.676, 9.743, 8.175], [6.801, 7.912, 6.432], [5.627, 1.62, 7.852], [6.175, 0.134, 5.776], [2.81, 6.427, 13.433], [0.434, 5.36, 7.175], [0.163, 8.031, 6.482], [10.186, 8.53, 9.692], [1.594, 1.324, 11.579], [4.768, 8.218, 12.749], [1.169, 8.36, 12.727], [0.928, 6.899, 7.388], [2.892, 5.455, 8.966], [7.207, 5.324, 6.45], [6.591, 1.669, 11.535], [2.021, 2.75, 12.213], [2.542, 3.776, 11.068], [10.603, 5.992, 13.424], [10.114, 1.538, 18.946], [1.464, -0.99, 22.256], [10.208, 7.115, 24.266], [5.067, 5.231, 18.656], [6.723, 6.692, 19.072], [3.211, 0.426, 22.739], [5.054, 7.776, 18.595], [10.163, 0.209, 20.632], [6.712, -0.943, 24.211], [3.168, 6.922, 16.891], [10.209, 5.675, 22.742], [3.452, 10.013, 17.422], [5.31, 9.051, 15.618], [8.42, 4.039, 20.199], [4.959, 6.79, 22.452], [8.566, 0.088, 18.586], [1.501, -1.024, 20.188], [4.9, 0.694, 14.126], [4.96, 8.263, 23.841], [8.471, 4.261, 22.257], [3.21, -0.943, 24.212], [8.457, 6.787, 22.455], [2.855, 1.497, 18.457], [1.178, 0.135, 18.556], [8.474, 2.694, 18.671], [6.706, 7.116, 24.269], [4.96, 1.541, 22.449], [6.712, 4.306, 24.211], [4.96, 3.012, 23.84], [1.398, 4.074, 20.126], [6.742, 5.443, 20.653], [10.213, 4.306, 24.216], [3.21, 4.308, 24.214], [3.211, 7.117, 24.267], [8.471, -0.99, 22.257], [1.462, 4.26, 22.257], [10.212, -0.945, 24.214], [10.047, 6.58, 18.873], [10.518, 7.173, 17.037], [8.461, 1.538, 22.454], [3.268, 5.333, 20.611], [10.376, 8.23, 19.978], [10.134, 5.427, 20.621], [1.46, 6.788, 22.456], [8.378, 5.407, 18.678], [3.379, 6.475, 18.828], [3.209, 5.677, 22.741], [6.708, 5.677, 22.742], [1.461, 8.262, 23.842], [2.944, 8.137, 19.886], [6.646, 2.904, 20.376], [9.853, 1.238, 16.635], [4.965, -0.986, 22.256], [10.212, 1.866, 24.264], [8.461, 8.261, 23.841], [6.709, 1.867, 24.265], [1.463, 1.538, 22.452], [1.463, 3.012, 23.841], [8.453, 9.312, 20.12], [3.213, 1.866, 24.266], [6.72, 8.176, 20.433], [4.859, 3.841, 20.113], [6.71, 0.428, 22.741], [10.199, 2.915, 20.477], [0.471, 4.536, 15.744], [8.464, 3.012, 23.841], [5.006, 9.366, 19.899], [3.276, 0.152, 20.376], [6.819, 1.472, 18.898], [10.212, 0.425, 22.74], [4.962, 4.262, 22.255], [3.067, 2.864, 20.093], [2.908, 1.859, 16.489], [9.4, 3.999, 12.216], [8.036, -0.154, 15.357], [1.062, 2.28, 15.251], [6.384, 9.433, 13.599], [7.114, 1.9, 16.645], [2.402, 8.93, 14.919], [7.814, 4.876, 13.348], [9.446, 9.304, 16.678], [1.199, 2.755, 18.457], [5.213, 3.034, 14.974], [1.437, 5.635, 18.799], [5.683, -0.13, 18.352], [8.432, 5.737, 15.821], [10.157, 6.108, 15.41], [4.925, 2.284, 18.48], [5.472, 5.843, 13.46], [5.034, 0.955, 16.295], [8.663, 2.556, 14.676], [7.132, 4.017, 15.224], [3.628, 8.614, 16.238], [8.355, 7.948, 18.467]]}, "notes_on_the_results": {"known_limit": "Where our DFT code holds a lanthanide's 4f shell in the core, it uses pslibrary's PAW files with an added f projector. That projector was set by agreement with VASP, so a repeat in VASP isn't wholly independent. "}, "run_times": ["melt and quench of 2 cells with the learned potential PET-MAD, 64 runs (166 atoms): 2,020 to 5,031 s each on 4 vCPUs (AMD EPYC, Intel Xeon).", "r²SCAN relaxation in our DFT code, 128 runs (166 atoms): 117 to 952 s each on 16 vCPUs (AMD EPYC, Intel Xeon).", "HSE06 single point in our DFT code, 4 runs (166 atoms): 514 to 1,185 s each on 16 vCPUs (AMD EPYC, Intel Xeon)."]}